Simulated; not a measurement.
{"fragment": "CH2CH2I", "formula": "C2H4I", "covered_by": "CH2CHCH2*, 3 in the cell, or 2.9 a nm²", "face": "Ru(0001)", "about": "Part of a network of reactions for the thermal atomic layer deposition of Ru on itself. The slab was cut from the crystal at rev-vdW-DF2's lattice (a = 2.711, c = 4.276 Å), and is 6.4 Å thick, with its lowest 50% of atoms held. In rev-vdW-DF2's tests of this slab with Cl, CO and an adatom, a finer k-mesh than the energies' moved an energy of adsorption by up to 0.01 eV (0.5%), a wider cell (where the site was the same) by 0.01 eV (0.6%), and more held layers by 0.07 eV (3.3%), where the percentages are of those energies' mean size.", "method": "Plane-wave PAW DFT in our DFT code. rev-vdW-DF2 made the structures and vibrations, from starts that learned potentials proposed, and r²SCAN+rVV10, optB88-vdW and RPBE are single points on those structures. optB88-vdW is close kin to rev-vdW-DF2, so their agreement shows little. RPBE has no dispersion, so it binds large fragments too weakly, to the slab and to each other. A star marks what is adsorbed. Energies are electronic, with no zero-point energy unless they say so. PET-MAD ran with D3 dispersion. The slab is Ru64, with its lowest 32 atoms held, in a cell of 1.02 nm² by 22.5 Å, with a dipole correction. Its k-mesh is 2×2 shifted for structures and 3×3 shifted for energies, which are extrapolated from a Gaussian smearing of 0.2 eV. Each energy had a search for lower electronic states. rev-vdW-DF2's also tested for a magnet, and the other methods have spin only where it found one. In a bond or a structure the slab's atoms are marked (s) and the layer's (l), and z is from the slab's highest atom under the layer alone. Atoms count as bonded within 1.22 times the sum of their covalent radii plus 0.1 Å, and hollows of different stacking aren't told apart. Wavenumbers are with the slab held still, so by the reduced mass the stretch of a bond to one of its atoms is too low, by up to about half where that atom is much the lighter. The layer is held still too, so the stretch of a heavy atom's bond to one of its light atoms can be several times too low. The layer's copies are spectators, and whatever the equation names is added to them. Every structure has that same count, which stay whole on the slab but are arranged anew, and its energy is taken against the layer alone, as its own search arranged it, which needn't be the lowest way. What is added can squeeze the spectators into the rest of a small cell, which can cost more than on a wide face at this coverage. Only a metal atom that is added, bare or in a complex, may bond to spectators, and not if one of its ligands is their like. Any other bond to one counts as another species, and so as another step. Whether such a layer would form, or last at a process's temperature, isn't tested here.", "the_layer_alone_in_rev-vdW-DF2": {"copies_by_their_bonds": {"C to 1 Ru (×3)": 2, "C to 1 Ru; C to 2 Ru (×2)": 1}}, "known_errors": ["Against 9 binding energies of H, O and small molecules on Ru, Rh and Ir, derived from measurements, the mean absolute error was 0.33 eV (29% of the mean size) in rev-vdW-DF2, 0.49 (43%) in r²SCAN+rVV10, 0.33 (29%) in optB88-vdW and 0.29 (25%) in RPBE. In rev-vdW-DF2, all of them were too strong. RPBE's error is mostly that of NH₃ and two alkanes, which it binds too weakly or not at all. In rev-vdW-DF2, 7 differences between them of over 0.2 eV (0.61 on average) were 25% off, and 100% had the right sign. So rev-vdW-DF2 missed our pass mark (0.2 eV and 25%, with differences under 50% off and 85% right in sign). Trends between faces are barely tested. No measured case had a halogen, a precursor or a large ligand, or was on Mo or a compound.", "That check is of clean faces. Among spectators only two values were checked, water's binding among O on Ru and CO's barrier to burning among O on Rh (with 0.44 of a layer, against the measured 0.5), and the mean absolute error was 0.18 eV (20% of the mean size) in rev-vdW-DF2, 0.33 (37%) in r²SCAN+rVV10, 0.18 (21%) in optB88-vdW and 0.27 (30%) in RPBE. These are too few for a pass.", "A lower arrangement may exist. A fragment that is no step's reactant has seldom had such a start.", "Of 161 random states and tops on covered faces, a search twice as long from another seed found one lower by over 0.1 eV for 29 (18%), by 1.12 eV at most, and only a higher one for 25. It found one for 1 of the 2 that had none.", "In 14 random cases with no spin in the narrower cells, VASP's r²SCAN+rVV10 gave the saddles' heights over their two ends within 0.008 eV of this program's on average (1.0% of their mean size), and 0.04 eV at worst."], "search": "The learned potential PET-MAD relaxed 72 starts, and then 32 changes to the lowest. Some were set aside, as it broke up (9 starts); it bonded to a spectator (6 starts); a spectator broke up (2 starts). Another learned potential relaxed the lowest again. DFT relaxed 5 of the proposed structures.", "reaction": "2 CH4(g) + HI(g) → CH2CH2I* + 2.5 H2(g)", "its_energy_eV": {"covered": {"rev-vdW-DF2": 1.0, "r²SCAN+rVV10": 0.91, "optB88-vdW": 1.14, "RPBE": 3.03, "range": "2.12 eV, 139% of their mean size (0.23 eV without RPBE)", "signs": "agree"}}, "in_rev-vdW-DF2": {"bonded": "C to 1 Ru; I to 3 Ru", "bonds_to_the_slab_Å": {"C1–Ru(s)": [2.21], "I7–Ru(s)": [2.68, 2.77, 3.18]}, "own_bonds_Å": {"C1–H2": 1.1, "C1–H3": 1.11, "C1–C4": 1.48, "C4–H5": 1.1, "C4–H6": 1.1, "C4–I7": 2.31}, "bader_charge_e": -0.24, "bader_charges_e": {"C1": -0.17, "H2": -0.04, "H3": -0.01, "C4": -0.12, "H5": 0.02, "H6": 0.02, "I7": 0.06}, "work_function_eV": {"the_layer_alone": 3.92, "with_it": 3.56}, "wavenumbers_cm-1": "64 74 115 118 179 232 311 406 533 738 913 945 1020 1057 1193 1362 1406 2876 2918 2955 3046", "to_the_nearest_spectators_Å": ["H5–H(l) 2.03", "I7–H(l) 2.69", "I7–C(l) 3.60"], "structure_Å": "C1 0.00 0.00 2.15; H2 -1.09 0.00 2.32; H3 0.36 1.03 2.33; C4 0.65 -0.89 3.14; H5 1.73 -0.75 3.27; H6 0.14 -1.03 4.10; I7 0.57 -3.03 2.29; Ru(s) 0.41 -0.37 0.01; Ru(s) 1.79 -2.77 -0.08; Ru(s) 0.43 -5.16 -0.06; Ru(s) -0.90 -2.75 -0.05; H(l) 3.35 -1.02 2.07; H(l) 0.40 -5.70 1.98; C(l) -2.40 -5.07 2.16"}, "notes": ["On the clean face it relaxed to C2H4* + I*."], "doubts": ["Some of these results are doubtful; see the notes after them."], "notes_on_the_results": {"doubts": ["In rev-vdW-DF2 4 of 5 starts of CH2CH2I* didn't stay as they were. The lowest of those became C2H4* + I*, 1.41 eV below the given state, which may be short-lived."]}, "run_times": ["a search for a fragment's layers with the learned potential PET-MAD (136 atoms): 3,846 s on 16 vCPUs (AMD EPYC).", "anneals by molecular dynamics, and relaxations with a learned potential, and not DFT (88 atoms): 125 s on one shared H100.", "relaxations with a learned potential, and not DFT, 2 runs (88 to 95 atoms): 2 to 3 s each on one shared H100.", "rev-vdW-DF2 relaxation of a slab in our DFT code, 9 runs (88 to 95 atoms): 64 to 687 s each on 16 vCPUs (AMD EPYC, Intel Xeon).", "rev-vdW-DF2 single point on a slab in our DFT code, with a search for lower electronic states, 4 runs (88 to 95 atoms): 33 to 490 s each on 16 vCPUs (AMD EPYC, Intel Xeon).", "a search for a fragment's poses with the learned potential PET-MAD (71 atoms): 662 s on 16 vCPUs (AMD EPYC).", "a search for a fragment's poses among spectators with the learned potential PET-MAD (95 atoms): 367 s on 16 vCPUs (AMD EPYC).", "r²SCAN+rVV10 single point on a slab in our DFT code, with a search for lower electronic states, 2 runs (88 to 95 atoms): 179 to 452 s each on 16 vCPUs (Intel Xeon).", "optB88-vdW single point on a slab in our DFT code, with a search for lower electronic states, 2 runs (88 to 95 atoms): 83 to 106 s each on 16 vCPUs (Intel Xeon).", "RPBE single point on a slab in our DFT code, with a search for lower electronic states, 2 runs (88 to 95 atoms): 43 to 78 s each on 16 vCPUs (AMD EPYC, Intel Xeon).", "rev-vdW-DF2 force constants of an adsorbate by finite differences in our DFT code, 2 runs (95 atoms): 461 to 549 s each on 16 vCPUs (Intel Xeon)."]}